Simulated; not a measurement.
{"formula": "Tm6UO12", "space_group": "R-3", "property": "point defect", "of": {"defect": "interstitial H"}, "method": {"name": "DD-RSH-CAM supercell at one k-point, with the atoms held where r²SCAN left them after a search in PBEsol, and corrected for its size", "program": "VASP 6.6.1, with our DFT code for the band gap and the permittivities, and pydefect 0.10.1 for the correction"}, "notes": ["Charges from +1 to −1 were calculated, in a supercell of 76 atoms whose images lie 9.8 Å apart. There, at one mean-value k-point, away from Γ, VASP relaxed twelve defect structures with PBEsol, and then, with r²SCAN, the best at each charge that the defect held. A relaxation stops, often at its first step in the second functional, once it is predicted to gain under 4 meV more in the first or 8 meV in the second, and that gain is counted. One that runs out of steps may have up to 50 meV left. The size correction (after Kumagai and Oba) uses a static permittivity of 13.9 to 15.1 by axis.", "Only its likeliest places were calculated, so a lower one may have been missed. Only the nearest neighbours are listed, so longer bonds may be left out.", "The remaining notes are on the crystal's structure and ground state.", "Tm is calculated as trivalent, with its 4f electrons held in the core, so their moment and levels are left out. Its PAW file is pslibrary's, regenerated with an added f projector that was set by agreement with VASP.", "Tm's empty 4f level may really lie below the conduction band, and narrow the gap.", "Where empty 5f levels set the gap, that in r²SCAN can be far narrower than a hybrid functional's, and we haven't tested it against measurement.", "With spin–orbit coupling a gap in r²SCAN is usually too narrow, so it needn't be nearer the real one than the gap without.", "The ground state's values with spin–orbit coupling are our DFT code's without it, plus the changes that VASP finds in r²SCAN, since our DFT code can't add it with our PAW files that hold 4f electrons in the core."], "caution": "Some of these results are doubtful; see the notes after them.", "values": {"host_band_gap_eV": 5.3, "stable_charges": [1, 0, -1], "further_charges_may_be_stable": true, "transition_levels": [{"charges": "+1/0", "above_valence_band_eV": 4.22, "below_conduction_band_eV": 1.08}, {"charges": "0/-1", "above_valence_band_eV": 4.7, "below_conduction_band_eV": 0.59}]}, "structure": {"cell": {"a": 9.787, "c": 9.18}, "sites": [["Tm", "18f", 0.0356, 0.2499, 0.6403], ["U", "3a", 0, 0, 0], ["O", "18f", 0.029, 0.2187, 0.3964], ["O", "18f", 0.0331, 0.1976, 0.8851]], "relaxed_in": "r²SCAN", "starting_structure": "a calculated one from the Open Quantum Materials Database"}, "ground_state": {"method": "r²SCAN", "program": "our DFT code", "energy_above_hull_meV_per_atom": 0, "magnetic_order_without_4f_moments": "none"}, "notes_on_the_results": {"notes": ["VASP then ran DD-RSH-CAM on four of the defect's structures and on the perfect cell, with the atoms held. Those are the states that were stable in r²SCAN or might become so, and the hybrid hasn't tested any other charge. The valence-band top is the perfect cell's highest level, moved by r²SCAN's step from its k-point to the true top, and the gap of 5.3 eV is DD-RSH-CAM's by our DFT code. These values leave out spin–orbit coupling, which narrows the ground state's gap by 0.18 eV. The 4f electrons of Tm are held in the core, so any band edge, level or trapping that they would bring is left out. DD-RSH-CAM's share of exact exchange falls from 100% at short range to 24% at long range, which is the inverse of the crystal's electronic permittivity, and is half way between at 0.3 Å. Where a band edge is made of f levels, DD-RSH-CAM's gap can be far too wide. In our tests of CeO₂ and ThO₂, whose f shells are empty, it is 5.0 and 7.3 eV, where HSE06 gives 3.6 and 6.1.", "As the Fermi level rises through the gap, the defect's charge goes from +1 to 0, then −1. (+1/0) lies 4.22 eV above the valence-band top and 1.08 eV below the conduction-band bottom. (0/−1) lies 4.70 eV above the valence-band top and 0.59 eV below the conduction-band bottom.", "Counting from the valence-band top, the study from r²SCAN's energies, in HSE06's gap of 3.7 eV, has (+1/0) at 2.68 eV. That puts (+1/0) 1.04 eV below HSE06's conduction-band bottom. That study's energy at a charge of 0 isn't plain r²SCAN's, whose self-interaction tends to spread a carrier. The trapped electron's energy is taken from its orbital, as calculated in the same structure without that carrier.", "At a charge of +1, it has 1 O at 0.99 Å. At a charge of 0, with one unpaired electron and 89% of the atoms' spin on one U, it has 1 O at 0.98 Å. At a charge of −1, it has 1 U at 2.29 Å, 3 Tm at 2.32 Å and 6 O at 2.39 to 2.51 Å.", "At a charge of 0, DD-RSH-CAM leaves a force of 3.0 eV/Å, net of any in the perfect cell, on an atom, so that state might gain up to some tenths of an eV by relaxing. With self-interaction taken out, the study in r²SCAN traps an electron 1.04 eV from the conduction-band bottom, at a charge of 0. Methods can differ by half an eV or more on such a carrier, even on one structure.", "Much of the conduction-band bottom lies on U, whose 5f levels r²SCAN misplaces, so the defect's levels are less sure than usual.", "No starting structure put a second electron into the first one's distortion, so a state with two may lie lower than any here, which would deepen its level or add one.", "In the study in r²SCAN, the last electron at a charge of −1 is bound hardly more deeply, if at all, than one that traps itself in the perfect crystal, which gains 0.74 eV with its self-interaction avoided. So it may belong or pass to the host, and that charge may not be stable.", "The remaining notes are on the crystal's structure and ground state.", "The ground state's band edges weren't searched for again with spin–orbit coupling, so its gap with that may be too wide."], "on_the_method": {"known_error": "This sort of defect wasn't checked systematically, but donors' levels deeper than 0.1 eV were 0.4 eV from measured ones on average, and anion vacancies' 0.2 eV."}}, "run_times": {"this_property": ["Our DFT code, r²SCAN DFPT permittivity and Born charges with their ground state (19 atoms, 81 k-points, 200-point k-mesh for the field's response in a reduced basis): 3.1 min on 16 vCPUs (AMD EPYC).", "Our DFT code, RPA@r²SCAN dielectric matrix at one q-point with its ground state (19 atoms, 4 k-points, 1,059 empty bands, 150 eV screening cutoff): 20 s on 16 vCPUs (AMD EPYC).", "Our DFT code, DD-RSH-CAM single point (19 atoms, 54 k-points): 85 s on 16 vCPUs (AMD EPYC).", "Our DFT code, DD-RSH-CAM's screened stand-in single point with band energies (19 atoms, 54 k-points, bands at 1 k-point): 2.0 min on 16 vCPUs (AMD EPYC).", "Our DFT code, r²SCAN single point (19 atoms, 54 k-points): 11 s on 4 vCPUs (AMD EPYC).", "Our DFT code, HSE06 single point with band energies (19 atoms, 54 k-points, bands at 1 k-point): 93 s on 16 vCPUs (AMD EPYC).", "Our DFT code, r²SCAN single point with band energies (19 atoms, 100 k-points, bands at 4 k-points): 16 s on 4 vCPUs (AMD EPYC).", "Our DFT code, r²SCAN DFPT Γ-point phonons, permittivity and Born charges with their ground state (19 atoms, 81 k-points, 200-point k-mesh for the field's response in a reduced basis): 10 min on 16 vCPUs (AMD EPYC).", "pydefect, finite-size charge corrections, 21 runs: 2 to 3 s each on 4 vCPUs, summing to 46 s.", "Its runs, timed or not, include those on the perfect crystal, and the semilocal search for the defect's structures."]}}